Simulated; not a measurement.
{"formula": "Y3Mg8", "space_group": "R-3m", "property": "electric field gradients and quadrupole couplings", "method": {"name": "r²SCAN", "program": "dft", "known_error": "In our tests on 74 crystals, 83 quadrupole couplings of various elements lay typically 10% from the measured ones, and within 25% four times in five, though small ones can be far off."}, "notes": ["The gradients are for atoms at rest. Vzz is the tensor's principal value of largest size. A coupling is the size of eQVzz/h, for the isotope's tabulated quadrupole moment Q (Stone, IAEA, INDC(NDS)-0833, 2021). A site's number counts its element's sites in the structure's order."], "caution": "Some of these results are doubtful; see the notes after them.", "structure": {"cell": {"a": 5.191, "c": 35.258}, "sites": [["Y", "3a", 0, 0, 0], ["Y", "6c", 0, 0, 0.4513], ["Mg", "6c", 0, 0, 0.0887], ["Mg", "6c", 0, 0, 0.1761], ["Mg", "6c", 0, 0, 0.2725], ["Mg", "6c", 0, 0, 0.3621]], "relaxed_in": "r²SCAN", "starting_structure": "a calculated one from the Alexandria database"}, "values": {"sites": {"Y1": {"Vzz_1e21_V_per_m2": 0.35, "asymmetry": 0.0}, "Y2": {"Vzz_1e21_V_per_m2": -1.45, "asymmetry": 0.0}, "Mg1": {"Vzz_1e21_V_per_m2": 0.37, "asymmetry": 0.0, "Vzz_axis": "along c (along its bonds to Mg and Y)", "isotope": "25Mg", "quadrupole_coupling_size_MHz": 1.76, "highest_NQR_line_MHz": 0.529}, "Mg2": {"Vzz_1e21_V_per_m2": 0.48, "asymmetry": 0.0, "Vzz_axis": "along c (towards a neighbouring Mg)", "isotope": "25Mg", "quadrupole_coupling_size_MHz": 2.32, "highest_NQR_line_MHz": 0.696}, "Mg3": {"Vzz_1e21_V_per_m2": 0.1, "asymmetry": 0.0, "Vzz_axis": "along c (towards a neighbouring Mg)", "isotope": "25Mg", "quadrupole_coupling_size_MHz": 0.478, "highest_NQR_line_MHz": 0.143}, "Mg4": {"Vzz_1e21_V_per_m2": 0.1, "asymmetry": 0.0, "Vzz_axis": "along c (along its bonds to Mg and Y)", "isotope": "25Mg", "quadrupole_coupling_size_MHz": 0.474, "highest_NQR_line_MHz": 0.142}}}, "ground_state": {"method": "r²SCAN", "program": "dft", "energy_above_hull_meV_per_atom": 23, "magnetic_order": "none"}, "notes_on_the_results": {"notes": ["At Mg4, a coarser mesh of k-points changes the gradient by 27%.", "At Y1 and Y2, a coarser mesh of k-points may change the gradient by up to a quarter, or by 0.04 × 10²¹ V/m² where it is small."]}, "run_times": {"this_property": ["r²SCAN single point with electric field gradients (11 atoms, 784 k-points): 9 s on 16 vCPUs (AMD EPYC).", "r²SCAN single point with electric field gradients (11 atoms, 392 k-points): 16 s on 4 vCPUs (AMD EPYC).", "Together these used 3.5 vCPU-minutes."]}}